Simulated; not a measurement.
{"formula": "SrScIrO6", "space_group": "P312", "property": "band gap", "method": {"name": "HSE06, without phonons or spin–orbit coupling", "program": "The DFT code for HSE06 without symmetry, with its own PAW data, and the DFT code for the rest", "known_error": "In our one test on a magnet of a 4d or 5d metal HSE06's gap was about 2 eV wider than the measured one, and in 44 magnetic insulators of 3d metals it missed by 0.7 eV on average."}, "notes": ["The least direct gap is taken within one spin.", "HSE06 with spin–orbit coupling isn't set up here for magnets.", "Spin–orbit coupling, which is left out, may change this gap.", "An atomic sphere holds only a third to three quarters of a 4d or 5d ion's spin.", "The remaining notes are on the crystal's structure and ground state.", "Without a U, r²SCAN can turn an insulating oxide or halide with moments into a metal.", "The magnetic orders were compared without spin–orbit coupling, which is strong on Ir, and can change which is lowest.", "r²SCAN can give a metal moments that are too large, or that the real one lacks, and can choose the wrong order."], "caution": "Some of these results are doubtful; see the notes after them.", "structure": {"cell": {"a": 5.303, "c": 5.278}, "sites": [["Sr", "1a", 0, 0, 0], ["Sc", "1d", "1/3", "2/3", 0.5], ["Ir", "1f", "2/3", "1/3", 0.5], ["O", "6l", 0.3852, 0.0274, 0.7041]], "relaxed_in": "r²SCAN", "starting_structure": "a calculated one from the Alexandria database"}, "values": {"band_gap_eV": 0.95, "gap_type": "indirect", "valence_top_at": "M", "conduction_bottom_at": "Γ", "least_direct_gap_eV": 1.0, "least_direct_gap_at": "M", "band_gap_with_spin_orbit_eV": null, "sizes_of_the_largest_moments_within_atomic_spheres_μB": {"Ir": 0.81, "O": 0.25}}, "ground_state": {"method": "r²SCAN", "program": "The DFT code, and the DFT code for spin–orbit coupling, in r²SCAN's locally collinear form", "energy_above_hull_meV_per_atom": 92, "band_gap_eV": 0.0, "band_gap_with_spin_orbit_eV": 0.0, "magnetic_order": "ferromagnetic"}, "notes_on_the_results": {"notes": ["Both edges belong to the majority spin.", "HSE06 was run without symmetry, from five starts, in each of which it was first converged with the atoms moved at random by about 0.03 Å in each coordinate.", "All five reached the state that is given.", "That state lies 6.5 meV per atom below the one that HSE06 reaches from the usual start, with symmetry, on the same structure.", "Further starts, or a larger cell, might reach a lower state.", "The structure wasn't relaxed in HSE06's state, and any distortion would change the gap.", "If that state has less symmetry than the structure, an edge may lie at only some of the k-points that the structure makes equivalent.", "HSE06 can hold up moments and open a false gap in a compound of a 4d or 5d metal that is really a metal, as many ruthenates and molybdates are.", "The structure was relaxed as a metal's, since r²SCAN leaves it no gap.", "The remaining notes are on the crystal's structure and ground state.", "The Ir ions lie on a symmetry axis and, by a rough count from the net moment, may have their d level partly filled. Uniform strains that split it led to no clearly lower state, but no run started from a Jahn–Teller distortion that alternates from ion to ion. So r²SCAN could have missed a gap that needs such a distortion, or an order of the orbitals or charges.", "With spin–orbit coupling, Ir's spin density can point many ways within each atom, and r²SCAN has no unique form for that. The run with it takes the locally collinear form, which follows the spin's direction at each point. The gap and Ir's spin can depend strongly on that choice, and on the code. The projected form, which is the DFT code's default and takes only the spin along one axis, tends to give narrower gaps, and the multicollinear form wider ones. None is known to be the most accurate."]}, "run_times": {"this_property": ["HSE06 single point with band energies, 3 runs (9 atoms, 5×5×5 k-mesh, spin-polarised): from 55 s (bands at 3 k-points) to 66 s (bands at 10 k-points) on 16 vCPUs (AMD EPYC), summing to 3.1 min.", "PBEsol+U single point, 6 runs (9 atoms, 3×3×3 k-mesh, spin-polarised): 6 to 12 s each on 4 vCPUs (AMD EPYC), summing to 52 s.", "PBEsol+U search for the lowest filling of the orbitals (9 atoms, 3×3×3 k-mesh, spin-polarised, light settings): 18 s on 4 vCPUs (AMD EPYC).", "HSE06 single point with band energies (9 atoms, 5×5×5 k-mesh, bands at 10 k-points, spin-polarised): 6.1 min on 16 vCPUs (AMD EPYC).", "HSE06 single point with band energies (9 atoms, 5×5×5 k-mesh, spin-polarised, from the usual start, bands at 19 k-points): 3.1 min on 16 vCPUs (Intel Xeon).", "HSE06 search for a lower state (9 atoms, 5×5×5 k-mesh, spin-polarised, without symmetry, with all 5 starts and their SCFs on moved atoms, bands at 62 k-points): 33 min on 16 vCPUs (Intel Xeon).", "Together these used 12 vCPU-hours."]}}